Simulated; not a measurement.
{"formula": "RuPS", "space_group": "P2_1/c", "property": "point defect", "of": {"defect": "Ru vacancy"}, "method": {"name": "r²SCAN supercell at one k-point, searched from several starting structures in PBEsol, corrected for its size, and set against HSE06's band edges", "program": "VASP 6.6.1, with our DFT code for the band edges and the permittivity, and pydefect 0.10.1 for the correction"}, "notes": ["Charges from +4 to −4 were calculated, in a supercell of 72 atoms whose images lie 11.0 Å apart. There, at one mean-value k-point, away from Γ, VASP relaxed 29 defect structures with PBEsol, and then, with r²SCAN, the best at each charge that the defect held. A relaxation stops, often at its first step in the second functional, once it is predicted to gain under 4 meV more in the first or 8 meV in the second, and that gain is counted. One that runs out of steps may have up to 50 meV left. The size correction (after Kumagai and Oba) uses a static permittivity of 22 to 25 by axis.", "Two or more of the vacancy's holes can bond the anions around it in many ways, and the search began from few of those. In our tests on cations' vacancies a wider one lowered some states by over 1 eV, and changed the stable charges of 25 of 38, mostly by adding a positive one low in the gap. So at the charges that hold that many holes the energy may be too high, and a stable charge or a level may be missing or wrong."], "caution": "Some of these results are doubtful; see the notes after them.", "values": {"host_band_gap_eV": 1.24, "stable_charges": [1, 0, -1, -2], "further_charges_may_be_stable": true, "transition_levels": [{"charges": "+1/0", "above_valence_band_eV": 0.67, "below_conduction_band_eV": 0.56}, {"charges": "0/-1", "above_valence_band_eV": 0.88, "below_conduction_band_eV": 0.35}, {"charges": "-1/-2", "above_valence_band_eV": 1.11, "below_conduction_band_eV": 0.12}], "formation_energy_with_fermi_level_at_valence_band_top_eV": {"+4": 2.83, "+2": 2.74, "+1": 2.52, "0": 3.2, "-1": 4.08, "-2": 5.19, "-3": 6.84}, "formation_energy_with_fermi_level_in_mid_gap_eV": 3.14, "growth_for_these_energies": {"favours_the_defect": "most", "chemical_potentials_from_elements_at_0_K_eV": {"Ru": -1.36}, "in_equilibrium_with": ["the phases into which the crystal would decompose, in its place", "solid RuP₂ from the Materials Project", "solid RuP₃ from the Materials Project"]}, "opposite_growth": {"chemical_potentials_from_elements_at_0_K_eV": {"Ru": -0.46}, "in_equilibrium_with": ["the phases into which the crystal would decompose, in its place", "solid RuP₂ from the Materials Project", "solid RuP from the Materials Project"], "adds_to_formation_energy_eV": 0.91}, "unpaired_electrons": {"+1": 1, "0": 2, "-1": 1, "-2": 0}, "capture_of_a_carrier": {"charge_before": 0, "captures": "hole", "zero_phonon_line_eV": 0.67, "relaxation_energy_eV": 0.12, "mean_phonon_energy_meV": 34, "huang_rhys_factor": 3.5, "classical_barrier_to_nonradiative_capture_eV": 0.66, "emission_peak_if_radiative_eV": 0.56, "emission_width_at_300_K_eV": 0.2}}, "structure": {"cell": {"a": 5.747, "b": 5.772, "c": 5.812, "beta": 110.7}, "sites": [["Ru", "4e", 0.226, 0.0023, 0.2073], ["P", "4e", 0.3489, 0.1216, 0.6278], ["S", "4e", 0.1646, 0.6211, 0.309]], "relaxed_in": "r²SCAN", "starting_structure": "a calculated one from the Materials Project"}, "ground_state": {"method": "r²SCAN", "program": "our DFT code", "energy_above_hull_meV_per_atom": 92, "magnetic_order": "none"}, "notes_on_the_results": {"notes": ["Aligned by the mean electrostatic potential, HSE06's valence-band top lies 0.44 eV below r²SCAN's, and its conduction-band bottom 0.10 eV above r²SCAN's, whose gap is 0.69 eV with the supercell's settings. Unless it is said below, a deep level stays put while those edges move, so its depth changes by that edge's shift.", "At a charge of 0, with two unpaired electrons and 40% of the atoms' spin on one Ru, one P and one S, its 3 nearest S (at first 2.33 Å away) move about 0.05 Å inwards, and its 3 nearest P (at first 2.39 Å away) move about 0.1 Å outwards. At a charge of −1, with one unpaired electron, its 3 nearest S (at first 2.33 Å away) move about 0.1 Å inwards, and its 3 nearest P (at first 2.39 Å away) move about 0.1 Å outwards. At a charge of +1, with one unpaired electron, its 3 nearest S (at first 2.33 Å away) move by under 0.05 Å on average, and its 3 nearest P (at first 2.39 Å away) move about 0.15 Å outwards. At a charge of −2, its 3 nearest S (at first 2.33 Å away) move about 0.05 Å inwards, and its 3 nearest P (at first 2.39 Å away) move about 0.05 Å outwards.", "These energies put the crystal 12 meV per atom above its competing phases of other formulas, which is within the functional's error, so it is taken as level with them, which narrows the chemical potentials' range or fixes them.", "At a charge of 0 the defect can capture a hole from the valence-band top, which frees 0.67 eV. The atoms then move, by 1.0 amu^½ Å in mass-weighted distance, and give 0.12 eV to phonons, so the emission peaks at 0.56 eV. Of that relaxation, 0.03 eV is the correction for the cell's size, mostly for the ions' polarisation beyond it. The motion and its forces are only those within the cell. By the forces that set off that motion, the phonons' mean energy is 34 meV, and so the Huang–Rhys factor is 3.5. That makes the band 0.15 eV wide at half its height in the cold, and 0.20 eV at 300 K. The two states' parabolas cross 0.66 eV up, which is the classical barrier to capture without light. Any error in HSE06's gap passes into these energies. Stiff modes rule the phonons' mean energy, so the Huang–Rhys factor is a lower bound. In our tests in GaN, this method's emission peaks were 0.15 to 0.9 eV too low.", "That near the conduction-band bottom, and at so high a charge, (−1/−2) may not lie in the gap at all, given the error of the correction for the cell's size.", "These further numbers aren't settled. A state at a charge of +3 isn't counted, since a carrier is too loosely held for this method to be trusted on its energy. If it is counted, then by r²SCAN's own states, at +4, +3, +2, +1, 0, −1, −2, −3 and −4, (+3/+1) lies 0.07 eV above the valence-band top. A carrier in a wide orbital is counted from its band edge there, and moves with it from r²SCAN to HSE06. The energy of so spread a hole depends on the cell. At its one k-point, the perfect crystal's highest filled level lies 0.25 eV below the valence-band top.", "With the Fermi level at the valence-band top, the formation energy is 8.68 eV at a charge of −4. By these runs that charge is never stable, and in a larger cell the defect may not keep it.", "At a charge of +4, +2 and −3, where it isn't stable, the last carriers may be the band's own, which only so small a cell holds near the defect. The charges 0 and −1 are stable by 0.11 eV at most, which is within this method's error, so they may not all be stable. Each charge's spin was chosen at a k-point that splits degenerate levels, and in PBEsol unless another came close there, so a higher one may be the true one.", "The remaining notes are on the crystal's structure and ground state.", "The crystal lies 92 meV per atom above another structure of this formula, one from our own calculations in space group P2_1/c too but with its atoms arranged differently.", "At its size, the gap in r²SCAN is typically 20 to 40% too narrow, by our tests, and can be under half the real one."], "on_the_method": {"known_error": "This sort of defect wasn't checked systematically, but donors' levels deeper than 0.1 eV were 0.4 eV from measured ones on average, and anion vacancies' 0.6 eV; formation energies were 0.5 eV off for Schottky and Frenkel pairs, nearly all in halides, and a like calculation of neutral oxygen vacancies was 0.8 eV off."}}, "run_times": {"this_property": ["Our DFT code, r²SCAN single point (12 atoms, 48 k-points): 8 s on 4 vCPUs (AMD EPYC).", "Our DFT code, HSE06 single point with band energies (12 atoms, 90 k-points, bands at 5 k-points): 2.1 min on 16 vCPUs (AMD EPYC).", "Our DFT code, r²SCAN single point with band energies (12 atoms, 96 k-points, bands at 4 k-points): 9 s on 4 vCPUs (AMD EPYC).", "Our DFT code, r²SCAN DFPT Γ-point phonons, permittivity and Born charges with their ground state (12 atoms, 150 k-points, further k-points of its own for the field's response): 54 s on 16 vCPUs (AMD EPYC).", "pydefect, finite-size charge corrections, 37 runs: 2 to 4 s each on 4 vCPUs, summing to 84 s.", "Its runs, timed or not, include those on the perfect crystal, and any on an element, but not those behind its hull of competing phases."]}}